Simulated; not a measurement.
{"series": "The hop of an interstitial N in metals", "what_changes": "the host", "about": "These values are gathered from the members' own records, and the series may have further members that aren't given here. A pair of members is compared in the methods that have both. The methods disagree on it if two put it in opposite orders, each by more than any stated margin, and it's otherwise too close to tell if one is within that margin. Signs are counted likewise. A percentage is null where the mean size is within the margin. Agreement between methods doesn't show that they're right.", "quantities": [{"quantity": "the migration volume, in Å³", "methods_and_checks": ["Plane-wave PAW DFT, from supercells' stresses, with each method on its own lattice. This kind missed its check against measurements. The main methods missed five measured migration volumes, all small and four of them in metals, by 93% of their mean size on average, and one in its sign. PBEsol came within 15% on average of ten activation volumes of diffusion in Cu, Ag, Au and Al, but those are mostly the vacancy's formation. Five interstitials' anisotropies at rest in bcc metals came within 4% on average, though four were measured only as one range. No compound or saddle's anisotropy was checked. The k-mesh suits the barrier and the migration volume, in which its error mostly cancels, but is coarse for each state's own relaxation volume and dipole. "], "members": [{"member": "C54 TiSi2", "PBEsol": -0.6, "r²SCAN": -0.3, "RPBE": -0.1}, {"member": "bcc Mo", "PBEsol": 1.5, "r²SCAN": 1.5, "RPBE": 1.6}, {"member": "bcc Nb", "PBEsol": 2.2, "r²SCAN": 2.4, "RPBE": 2.7}, {"member": "bcc Ta", "PBEsol": 2.4, "r²SCAN": 2.6, "RPBE": 2.9}, {"member": "bcc W", "PBEsol": 1.6, "r²SCAN": 1.5, "RPBE": 1.7}, {"member": "fcc Al", "PBEsol": -0.6, "r²SCAN": -1.1, "RPBE": -0.2}, {"member": "fcc Au", "PBEsol": -0.1, "r²SCAN": -0.3, "RPBE": -0.2}, {"member": "fcc Ir", "PBEsol": 0.5, "r²SCAN": 0.5, "RPBE": 0.7}, {"member": "fcc Ni", "RPBE": 2.1, "PBEsol": 1.8}, {"member": "fcc Pt", "PBEsol": 1.5, "RPBE": 2.0}, {"member": "fcc Rh", "PBEsol": 2.6, "r²SCAN": 2.7, "RPBE": 3.0}, {"member": "hcp Ru", "PBEsol": 2.2, "r²SCAN": 2.1, "RPBE": 2.4}, {"member": "hcp Ti", "PBEsol": 0.6, "r²SCAN": 1.2, "RPBE": 2.5}, {"member": "orthorhombic NiSi", "PBEsol": 2.7, "r²SCAN": 2.5, "RPBE": 2.3}, {"member": "rock-salt TaC", "PBEsol": -1.1, "r²SCAN": -1.0, "RPBE": -1.1}, {"member": "rock-salt TiC", "note": "In its lowest form the added N has taken a site of C, and the atom between the sites is the C that it ousted.", "PBEsol": 1.7, "r²SCAN": 2.1, "RPBE": 1.9}], "agreement": {"margin": 0.7, "RPBE against PBEsol": {"on_each_member's_sign": {"agree": 11, "disagree": 0, "too_close_to_tell": 5}, "on_each_pair's_order": {"agree": 65, "disagree": 2, "too_close_to_tell": 53}, "mean_difference": 0.331, "mean_absolute_difference_as_percent_of_the_mean_size": 26.6, "mean_absolute_difference_in_changes_between_members_as_percent_of_their_mean_size": 32.7}, "r²SCAN against PBEsol": {"on_each_member's_sign": {"agree": 9, "disagree": 0, "too_close_to_tell": 5}, "on_each_pair's_order": {"agree": 58, "disagree": 0, "too_close_to_tell": 33}, "mean_difference": 0.0571, "mean_absolute_difference_as_percent_of_the_mean_size": 14.7, "mean_absolute_difference_in_changes_between_members_as_percent_of_their_mean_size": 21.1}}}]}